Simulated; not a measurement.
{"formula": "VW4Mo", "space_group": "P-3m1", "property": "plasma frequency and Fermi velocity", "method": {"name": "r²SCAN", "program": "The DFT code and BoltzTraP2 26.3.1", "known_error": "In our tests on 28 metals, its plasma frequencies missed the measured ones by 13% in the median and were mostly too high, most of all in the magnets Fe and FeSn, at 1.7 and 2.6 times the measured."}, "notes": ["BoltzTraP2 interpolated the bands from 12651 irreducible k-points. The sums over the Fermi surface are at 300 K, without spin–orbit coupling. The plasma frequency is Drude's, unscreened. All electrons are taken to have one mean free path λ, which isn't calculated. Correlations that make electrons heavier are left out."], "structure": {"cell": {"a": 4.436, "c": 5.43}, "sites": [["V", "1a", 0, 0, 0], ["W", "2d", "1/3", "2/3", 0.1629], ["W", "2d", "1/3", "2/3", 0.6682], ["Mo", "1b", 0, 0, 0.5]], "relaxed_in": "r²SCAN", "starting_structure": "a calculated one from the Alexandria database"}, "values": {"plasma_frequency_eV": 6.71, "rms_fermi_velocity_1e5_m_per_s": 8.33, "resistivity_times_mean_free_path_1e-16_ohm_m2": 9.57, "lowest_plasma_frequency_eV": 6.32, "highest_plasma_frequency_eV": 6.9, "resistivity_times_mean_free_path_along_best_axis_1e-16_ohm_m2": 9.29, "resistivity_times_mean_free_path_along_worst_axis_1e-16_ohm_m2": 10.2}, "ground_state": {"method": "r²SCAN", "program": "dft", "energy_above_hull_meV_per_atom": 1, "magnetic_order": "none"}, "notes_on_the_results": {"notes": ["The plasma frequency is 6.90 eV in the ab plane and 6.32 along c, with a root mean square of 6.71. On their own k-mesh, these sums have 0.38 states per eV and atom at the Fermi level.", "The resistivity times λ is 9.29 × 10⁻¹⁶ Ω m² in the ab plane and 10.2 along c, with a harmonic mean of 9.57."]}, "run_times": {"this_property": ["r²SCAN single point with band energies, 7 runs (6 atoms, 525 k-points): from 12 s (bands at 101 k-points) to 19 s (bands at 320 k-points) on 4 vCPUs (AMD EPYC), summing to 1.9 min.", "r²SCAN single point with band energies, 12 runs (6 atoms, 525 k-points): from 11 s (bands at 606 k-points) to 20 s (bands at 1,807 k-points) on 16 vCPUs (AMD EPYC), summing to 3.0 min.", "BoltzTraP2, band interpolation and Boltzmann transport, 4 runs (6 atoms, 5 bands): from 10 s (231 irreducible k-points) to 25 s (1,661 irreducible k-points) on 4 vCPUs (AMD EPYC), summing to 60 s.", "BoltzTraP2, band interpolation and Boltzmann transport, 2 runs (6 atoms, 5 bands): 73 s (4,446 irreducible k-points) and 12 min (12,651 irreducible k-points) on 32 vCPUs.", "Together these used 7.9 vCPU-hours."]}}